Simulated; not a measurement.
{"formula": "Cs2SrCeSe4", "space_group": "P2/m", "property": "band gap", "method": {"name": "HSE06, without phonons or spin–orbit coupling, but for the values that name the coupling", "program": "dft", "known_error": "In our three tests on gaps that end in an empty f level, HSE06 without spin–orbit coupling lay 0 to 1.1 eV above the measured optical gap."}, "notes": ["The change that spin–orbit coupling makes to the gap is from HSE06 made self-consistent with it.", "Coordinates of k are in the reciprocal axes of the conventional cell.", "The remaining notes are on the crystal's structure and ground state.", "r²SCAN leaves the 4f electron of trivalent Ce at the Fermi level, which can make an insulator a metal. A partly filled 4f shell has several states in r²SCAN, and a calculation can end in one that is up to 0.1 eV per atom above the lowest."], "caution": "The crystal's structure or ground state is in some doubt; see the notes after the results.", "structure": {"cell": {"a": 7.624, "b": 4.413, "c": 8.661, "beta": 106.98}, "sites": [["Cs", "1a", 0, 0, 0], ["Cs", "1e", 0.5, 0.5, 0], ["Sr", "1f", 0, 0.5, 0.5], ["Ce", "1g", 0.5, 0, 0.5], ["Se", "2m", 0.2562, 0, 0.6918], ["Se", "2n", 0.2894, 0.5, 0.3121]], "relaxed_in": "r²SCAN+rVV10", "starting_structure": "a calculated one from the Alexandria database"}, "values": {"band_gap_eV": 1.64, "gap_type": "indirect", "valence_top_at": "zone-boundary point k = (0.5, 0, −0.5)", "conduction_bottom_at": "zone-boundary point k = (0.5, 0.5, 0)", "least_direct_gap_eV": 1.92, "least_direct_gap_at": "zone-boundary point k = (0.5, 0, −0.5)", "band_gap_with_spin_orbit_eV": 1.53, "least_direct_gap_with_spin_orbit_eV": 1.72}, "ground_state": {"method": "r²SCAN+rVV10", "program": "dft", "energy_above_hull_meV_per_atom": 21, "band_gap_eV": 0.86, "magnetic_order": "none"}, "notes_on_the_results": {"notes": ["The remaining notes are on the crystal's structure and ground state.", "Its Ce comes out tetravalent, with no moment, which is doubtful in a compound without N, O, F or Cl: in our tests Ce was trivalent in all 30 such compounds that had a gap and a measured structure, though most of their formulas ask for that. So the real crystal, if it exists, may have moments on Ce, and then a narrower gap or none, whatever the method's usual error."]}, "run_times": {"this_property": ["HSE06 single point with band energies, 2 runs (8 atoms): 67 s (16 k-points, bands at 4 k-points) and 1.8 min (54 k-points, bands at 6 k-points) on 16 vCPUs.", "r²SCAN+SOC single point with band energies (8 atoms, 48 k-points, with a search for the band edges over many further k-points): 8 s on 16 vCPUs (AMD EPYC).", "HSE06+SOC single point with band energies (8 atoms, 16 k-points, bands at 1 k-point): 13 min on 16 vCPUs (Intel Xeon).", "r²SCAN single point, 2 runs (8 atoms): 7 s (36 k-points) and 12 s (140 k-points) on 4 vCPUs (AMD EPYC).", "r²SCAN single point with band energies (8 atoms, 80 k-points, bands at 159 k-points): 14 s on 16 vCPUs (Intel Xeon).", "r²SCAN single point with band energies, 2 runs (8 atoms, 80 k-points): 12 s (bands at 20 k-points) and 16 s (bands at 42 k-points) on 4 vCPUs (AMD EPYC).", "Together these used 4.4 vCPU-hours."]}}